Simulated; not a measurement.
{"formula": "K3PbPu3Se8", "space_group": "R-3m", "property": "electric field gradients and quadrupole couplings", "method": {"name": "r²SCAN+rVV10", "program": "dft", "known_error": "In our tests on 74 crystals, none a known magnet or with a U, 83 quadrupole couplings lay typically 10% from the measured ones, but small ones can be far off, and in four salts with nearly degenerate d orbitals Fe's Mössbauer splittings were mostly 1.6 to 3 times too large."}, "notes": ["The gradients are for atoms at rest. Vzz is the tensor's principal value of largest size. A coupling is the size of eQVzz/h, for the isotope's tabulated quadrupole moment Q (Stone, IAEA, INDC(NDS)-0833, 2021). A site's number counts its element's sites in the structure's order.", "Spin–orbit coupling is left out, which can move the gradients at and beside Pb and Pu. In our tests it moved some heavy elements' by next to nothing, and Bi's in Bi₂Se₃ by over half.", "We haven't compared a gradient at Pb with measurement, so the known error doesn't cover it.", "The remaining notes are on the crystal's structure and ground state.", "A partly filled 5f shell has several states in r²SCAN, and a calculation can end in one that is up to 0.1 eV per atom above the lowest, with another gap and another ranking of the magnetic orders.", "r²SCAN puts the filled 5f levels of plutonium too high and the empty ones too low, which can close a gap, and then makes its magnetic order unreliable.", "r²SCAN+rVV10 can give a metal moments that are too large, or that the real one lacks, and can choose the wrong order."], "caution": "Some of these results are doubtful; see the notes after them.", "values": {"sites": {"K": {"Vzz_1e21_V_per_m2": 1.06, "asymmetry": 0.87, "isotope": "39K", "quadrupole_coupling_size_MHz": 1.54, "highest_NQR_line_MHz": 0.862}, "Pb": {"Vzz_1e21_V_per_m2": -2.26, "asymmetry": 0.24}, "Pu": {"Vzz_1e21_V_per_m2": null}, "Se1": {"Vzz_1e21_V_per_m2": 0.9, "asymmetry": 0.22}, "Se2": {"Vzz_1e21_V_per_m2": 7.17, "asymmetry": 0.06}}}, "structure": {"cell": {"a": 8.501, "c": 22.371}, "sites": [["K", "9d", 0.5, 0, 0.5], ["Pb", "3a", 0, 0, 0], ["Pu", "9e", 0.5, 0, 0], ["Se", "6c", 0, 0, 0.2641], ["Se", "18h", 0.1558, 0.8442, 0.5968]], "relaxed_in": "r²SCAN+rVV10", "starting_structure": "a calculated one from the Alexandria database"}, "ground_state": {"method": "r²SCAN+rVV10", "program": "dft", "energy_above_hull_meV_per_atom": 36, "magnetic_order": "ferromagnetic", "kind_of_order_is_decided_in_this_method": false}, "notes_on_the_results": {"notes": ["In 10²¹ V/m², Vzz comes out as +16.6 (asymmetry 0.54) at Pu. That isn't given as a value, since the f shell may be partly filled, and this calculation can't be relied on for which of its orbitals are filled.", "At Pb, Se1 and Se2, a coarser mesh of k-points may change the gradient by up to a quarter, or by 0.04 × 10²¹ V/m² where it is small.", "The gradients are those of the magnetic state, whose order, uneven filling of the orbitals or slight distortion can give a site a gradient or an asymmetry that the structure's symmetry forbids. Where it makes a site's atoms differ, the largest is given. Vzz runs from +1.01 to +1.06 at K, from +14.2 to +16.6 at Pu and from +6.07 to +7.17 at Se2. An NQR line leaves out the hyperfine field of that order, which would split it.", "Where the asymmetry is near 1, Vzz's sign and axis say little.", "The remaining notes are on the crystal's structure and ground state.", "The ground state's moments on plutonium are the spins alone, without the orbital moments that spin–orbit coupling brings. The real moments on plutonium, and their order, may be quite different, or they may vanish.", "The magnetic order is undecided, since an order that lay near or below parallel spins in rougher runs has no final run on this structure.", "Spin–orbit coupling takes the ground state's density of states at the Fermi level from 0.59 to 0.86 per eV per atom. So large a change may come from a sharp peak, and is then unreliable."]}, "run_times": {"this_property": ["r²SCAN+rVV10 single point with electric field gradients, with its SCF unconverged, 2 runs (15 atoms, spin-polarised): 4.0 min (192 k-points) and 28 min (432 k-points) on 16 vCPUs.", "r²SCAN+rVV10 single point with electric field gradients, 2 runs (15 atoms, spin-polarised): 21 min (192 k-points) and 61 min (432 k-points) on 32 vCPUs (Intel Xeon).", "Together these used 52 vCPU-hours."]}}